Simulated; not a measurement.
{"formula": "Y2Sc4Se9", "space_group": "P-3c1", "property": "effective masses", "method": {"name": "r²SCAN+rVV10 without spin–orbit coupling or phonons, as the bare bands' conductivity masses, averaged over each edge's carriers at 300 K", "program": "The DFT code and BoltzTraP2 26.3.1", "known_error": "In our tests against HSE06 with spin–orbit coupling, r²SCAN's mean masses were 8% off for the electrons of 12 semiconductors and 13% off for the holes of nine, which were mostly too light."}, "notes": ["A carrier's mass is the harmonic mean over directions.", "The distance to the next band is the least at one k-point, among the states within 0.1 eV of the edge.", "The remaining notes are on the crystal's structure and ground state.", "The gap in r²SCAN+rVV10 is typically 20 to 30% too narrow, by our tests."], "values": {"electron_mass_mₑ": 2.1, "electron_masses_by_direction_mₑ": {"in the ab plane": 1.8, "along c": 3.2}, "electron_density_of_states_mass_mₑ": 5.1, "effective_density_of_conduction_states_at_300_K_per_cm3": 2.9e+20, "conduction_bottom_at": "K", "distance_to_the_next_conduction_band_eV": 0.0, "hole_mass_mₑ": 0.54, "hole_masses_by_direction_mₑ": {"in the ab plane": 0.8, "along c": 0.33}, "hole_density_of_states_mass_mₑ": 0.55, "effective_density_of_valence_states_at_300_K_per_cm3": 1e+19, "valence_top_at": "Γ", "distance_to_the_next_valence_band_eV": 0.02}, "structure": {"cell": {"a": 6.867, "c": 18.722}, "sites": [["Y", "4c", 0, 0, 0.1512], ["Sc", "4d", "1/3", "2/3", 0.01], ["Sc", "4d", "1/3", "2/3", 0.3215], ["Se", "6f", 0.3225, 0, 0.25], ["Se", "12g", 0.0201, 0.3717, 0.9172]], "relaxed_in": "r²SCAN+rVV10", "starting_structure": "a calculated one from the Alexandria database"}, "ground_state": {"method": "r²SCAN+rVV10", "program": "dft", "energy_above_hull_meV_per_atom": 52, "magnetic_order": "none"}, "run_times": {"this_property": ["r²SCAN+rVV10 single point with band energies, 7 runs (30 atoms, 36 k-points): from 12 s (bands at 1 k-point) to 9.7 min (bands at 320 k-points) on 16 vCPUs, summing to 18 min.", "BoltzTraP2, band interpolation and Boltzmann transport (30 atoms, 14 bands, 455 irreducible k-points): 8 s on 4 vCPUs (AMD EPYC).", "Together these used 4.7 vCPU-hours."]}}